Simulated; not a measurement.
{"formula": "La2ZnTiO6", "space_group": "P2_1/c", "property": "refractive index and optical absorption", "method": {"name": "r²SCAN by independent particles, moved to HSE06's gap, without excitons, local fields, phonons or spin–orbit coupling", "program": "dft", "known_error": "In our tests on 54 crystals with direct gaps over 1.2 eV, it missed the refractive index measured below the gap by 3% on average, while Abbe numbers were about a quarter too high, and absorption near the edge was often only half the measured."}, "notes": ["r²SCAN misplaces the f levels of La, so the transitions from or to them are unreliable.", "The onsets share the error of HSE06's gap. In our tests on 35 oxides of early transition metals to which it gave over 4 eV, HSE06's gap was always wider than the measured one, mostly an edge of absorption, by 1.0 eV on average.", "Coordinates of k are in the reciprocal axes of the conventional cell.", "The remaining notes are on the crystal's structure and ground state.", "In a wide-gap oxide of Ti, V, Nb, Ta, Mo or W, the gap in r²SCAN is typically 0 to 15% below the measured edge of absorption, by our tests."], "values": {"refractive_index_at_long_wavelengths": 2.16, "electronic_permittivity": 4.65, "refractive_index_at_589_nm": 2.21, "refractive_index_at_589_nm_by_polarisation": {"at 46° from c": 2.2, "along b": 2.21, "at 10° from a": 2.22}, "birefringence_at_long_wavelengths": 0.025, "birefringence_at_589_nm": 0.026, "abbe_number": 31, "onset_of_direct_absorption_at_1_per_μm_eV": 4.8, "onset_above_band_gap_eV": 0.11, "onset_of_direct_absorption_at_10_per_μm_eV": 5.01, "direct_absorption_at_589_nm_per_μm": 0, "efficiency_of_an_ideal_solar_cell_0.5_μm_thick_by_direct_absorption_percent": 0.0}, "structure": {"cell": {"a": 5.567, "b": 5.631, "c": 9.649, "beta": 125.18}, "sites": [["La", "4e", 0.2571, 0.0391, 0.7492], ["Zn", "2a", 0, 0, 0], ["Ti", "2d", 0.5, 0, 0.5], ["O", "4e", 0.1774, 0.0205, 0.2587], ["O", "4e", 0.2622, 0.7019, 0.042], ["O", "4e", 0.3435, 0.2189, 0.0444]], "relaxed_in": "r²SCAN", "starting_structure": "a measured one from the Crystallography Open Database"}, "ground_state": {"method": "r²SCAN", "program": "dft", "energy_above_hull_meV_per_atom": 0, "magnetic_order": "none"}, "notes_on_the_results": {"notes": ["Every transition is moved up by 1.29 eV, which makes the least direct gap 4.69 eV, as in HSE06. That is also its band gap.", "The transition across r²SCAN's least direct gap, at the zone-boundary point k = (0.5, 0, 0), is weak: its Kane energy 2|p|²/m is 0.06 eV, as a mean over polarisations. The first transition at that point whose mean Kane energy is 1 eV or more lies 1.43 eV higher.", "Some polarisation reaches 1 per μm at 4.78 eV, and at 4.88 eV all of them do, a spread of 0.09 eV.", "Up to 12 eV, the mean ε₂, smoothed, has peaks of 2.9 at 5.3 eV, 6.0 at 7.8 eV and 5.9 at 8.7 eV."]}, "run_times": {"this_property": ["HSE06 single point with band energies (20 atoms, 24 k-points, bands at 5 k-points): 2.8 min on 16 vCPUs (AMD EPYC).", "r²SCAN single point with independent-particle optics, 2 runs (20 atoms, 72 k-points): 31 s (1 k-point for the optics, 89 empty bands) and 5.8 min (114 empty bands) on 4 vCPUs.", "Together these used 70 vCPU-minutes."]}}